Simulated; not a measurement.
{"formula": "Ag5Au2Te4", "space_group": "C2/m", "property": "electric field gradients and quadrupole couplings", "method": {"name": "r²SCAN+rVV10", "program": "dft", "known_error": "These runs use's own PAW data, which differ from the ground state's."}, "notes": ["The gradients are for atoms at rest. Vzz is the tensor's principal value of largest size. A coupling is the size of eQVzz/h, for the isotope's tabulated quadrupole moment Q (Stone, IAEA, INDC(NDS)-0833, 2021). A site's number counts its element's sites in the structure's order.", "Spin–orbit coupling is left out, which can move the gradients at and beside Au and Te. In our tests it moved some heavy elements' by next to nothing, and Bi's in Bi₂Se₃ by over half."], "caution": "Some of these results are doubtful; see the notes after them.", "values": {"sites": {"Ag1": {"Vzz_1e21_V_per_m2": 10.1, "asymmetry": 0.51}, "Ag2": {"Vzz_1e21_V_per_m2": -6.68, "asymmetry": 0.88}, "Ag3": {"Vzz_1e21_V_per_m2": -5.7, "asymmetry": 0.98}, "Au": {"Vzz_1e21_V_per_m2": 26.6, "asymmetry": 0.08, "Vzz_axis": "at 86° to its shortest bond (to Te)", "isotope": "197Au", "quadrupole_coupling_size_MHz": 352, "highest_NQR_line_MHz": 176}, "Te1": {"Vzz_1e21_V_per_m2": 22.9, "asymmetry": 0.45}, "Te2": {"Vzz_1e21_V_per_m2": 23.0, "asymmetry": 0.95}}}, "structure": {"cell": {"a": 16.215, "b": 4.341, "c": 8.99, "beta": 116.16}, "sites": [["Ag", "2a", 0, 0, 0], ["Ag", "4i", 0.3117, 0, 0.0678], ["Ag", "4i", 0.3974, 0, 0.4217], ["Au", "4i", 0.0694, 0, 0.7581], ["Te", "4i", 0.2306, 0, 0.7252], ["Te", "4i", 0.463, 0, 0.759]], "relaxed_in": "r²SCAN+rVV10", "starting_structure": "a calculated one from the Alexandria database"}, "ground_state": {"method": "r²SCAN+rVV10", "program": "dft", "energy_above_hull_meV_per_atom": 83, "magnetic_order": "none"}, "notes_on_the_results": {"notes": ["By Löwdin's projections in the DFT code, Au's d orbitals hold 9.74 electrons, and dxy + dx²−y² − (dxz + dyz)/2 − dz² is −0.09, with z along the axis of Vzz. These counts move charge from anions to cations, so they compare only between sites with like neighbours, and to about 0.03 electron. A positive imbalance makes Vzz more positive, but uneven p orbitals, which aren't counted, often outweigh it.", "The gradient at Au is less sure than the known error says. Those of linear gold(I) were 11 to 38% too small, and those of square-planar gold(III) up to 1.9 mm/s off, most of all where the measured one is near zero.", "At Ag1, Ag2, Ag3, Te1 and Te2, a coarser mesh of k-points may change the gradient by up to a quarter, or by 0.04 × 10²¹ V/m² where it is small.", "Where the asymmetry is near 1, Vzz's sign and axis say little."]}, "run_times": {"this_property": ["r²SCAN+rVV10 single point with electric field gradients (11 atoms, 756 k-points): 39 s on 16 vCPUs (Intel Xeon).", "r²SCAN+rVV10 single point with electric field gradients on a coarser k-mesh as a check (11 atoms, 384 k-points): 81 s on 4 vCPUs (Intel Xeon).", "r²SCAN+rVV10 single point (11 atoms, 384 k-points): 39 s on 16 vCPUs (Intel Xeon).", "Together these used 26 vCPU-minutes."]}}